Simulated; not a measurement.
{"fragment": "CH2CCHC", "formula": "C4H3", "face": "HfSi(210)", "about": "Part of a network of reactions for the thermal atomic layer deposition of HfSi on itself. The slab was cut from the crystal at rev-vdW-DF2's lattice (a = 6.878, b = 3.778, c = 5.234 Å), and is 6.0 Å thick, with its lowest 42% of atoms held and Si outermost. In rev-vdW-DF2 it had the lowest surface energy of 39 endings of 9 low-index faces that aren't polar, each in its smallest cell, at chemical potentials midway between those of the film's equilibria with its two neighbouring solids. In rev-vdW-DF2's tests of this slab with Cl, CO and an adatom, a finer k-mesh than the energies' moved an energy of adsorption by up to 0.004 eV (0.2%), a wider cell (where the site was the same) by 0.009 eV (0.5%), and more held layers by 0.07 eV (4.1%), where the percentages are of those energies' mean size.", "method": "Plane-wave PAW DFT. rev-vdW-DF2 made the structures and vibrations, from starts that learned potentials proposed, and r²SCAN+rVV10, optB88-vdW and RPBE are single points on those structures. optB88-vdW is close kin to rev-vdW-DF2, so their agreement shows little, and RPBE has no dispersion, so it binds large fragments too weakly. A star marks what is adsorbed. Each fragment is alone in its cell on a clean face, where a film that grows is crowded and rough. Energies are electronic, with no zero-point energy unless they say so. The slab is Hf24Si24, with its lowest 20 atoms held, in a cell of 1.07 nm² by 22.5 Å, with a dipole correction. Its k-mesh is 2×2 shifted for structures and 3×3 for energies, which are extrapolated from a Gaussian smearing of 0.2 eV. Each energy had a search for lower electronic states. rev-vdW-DF2's also tested for a magnet, and the other methods have spin only where it found one. Free molecules and solids were relaxed in rev-vdW-DF2 too, in cells and meshes of their own, and each method has one cutoff for them and the slab. Atoms count as bonded within 1.22 times the sum of their covalent radii plus 0.1 Å, and hollows of different stacking aren't told apart. Wavenumbers are with the slab held still, so by the reduced mass the stretch of a bond to one of its atoms is too low, by up to about half where that atom is much the lighter.", "search": "The learned potential PET-MAD relaxed 112 starts, which were made by docking it at random sites. It then tried 64 changes to the lowest. Another learned potential relaxed 144 more starts. DFT relaxed 2 of the proposed structures.", "known_errors": ["Against 9 binding energies of H, O and small molecules on Ru, Rh and Ir, derived from measurements, the mean absolute error was 0.33 eV (29% of the mean size) in rev-vdW-DF2, 0.49 (43%) in r²SCAN+rVV10, 0.33 (29%) in optB88-vdW and 0.29 (25%) in RPBE. In rev-vdW-DF2, all of them were too strong. RPBE's error is mostly that of NH₃ and two alkanes, which it binds too weakly or not at all. In rev-vdW-DF2, 7 differences between them of over 0.2 eV (0.61 on average) were 25% off, and 100% had the right sign. So rev-vdW-DF2 missed our pass mark (0.2 eV and 25%, with differences under 50% off and 85% right in sign). Trends between faces are barely tested. No measured case had a halogen, a precursor or a large ligand, or was on Mo or a compound.", "A random 75 early fragments were searched again, about three times as hard and from another seed. In rev-vdW-DF2 that found a state over 0.1 eV lower (3% of a mean formation energy) in 6 of them, by at most 0.8 eV. The larger ones among them had had about 50 to 65 starts on PET-MAD, where later ones have 112."], "first_starts_that_became_something_else_on_PET-MAD": {"cyclo[C(CH2)CCH]*": 2}, "formation_energy_eV": {"reaction": "4 CH4(g) → CH2CCHC* + 6.5 H2(g)", "rev-vdW-DF2": 4.22, "r²SCAN+rVV10": 4.8, "optB88-vdW": 4.2, "RPBE": 5.62, "range": "1.42 eV, 30% of their mean size (0.60 eV without RPBE)", "signs": "agree"}, "in_rev-vdW-DF2": {"bonded": "C to 2 Hf and 1 Si (×2); C to 1 Hf (×2)", "bonds_to_the_slab_Å": {"C1–Si(s)": [2.0], "C1–Hf(s)": [2.14, 2.33], "C2–Hf(s)": [2.47], "C4–Si(s)": [1.9], "C4–Hf(s)": [2.58, 2.7], "C5–Hf(s)": [2.31]}, "own_bonds_Å": {"C1–C2": 1.41, "C2–H3": 1.1, "C2–C4": 1.43, "C4–C5": 1.45, "C5–H6": 1.1, "C5–H7": 1.1}, "bader_charge_e": -2.49, "bader_charges_e": {"C1": -1.22, "C2": -0.13, "H3": 0.04, "C4": -0.87, "C5": -0.35, "H6": 0.02, "H7": 0.02}, "work_function_eV": {"clean": 4.4, "with_it": 4.45}, "d_band_centre_of_the_bonded_atoms_when_clean_eV": 1.4, "largest_move_of_a_slab_atom_Å": 0.27, "wavenumbers_cm-1": "163 259 288 326 361 437 462 474 494 650 773 838 943 1097 1182 1238 1334 1381 2954 2971 3027", "poses_and_their_eV_above_it_on_the_structures_mesh": [["C to 2 Hf and 1 Si (×2); C to 1 Hf (×2)", 0.0], ["C to 2 Hf and 1 Si; C to 1 Hf; C to 1 Hf and 1 Si; C to 2 Hf", 0.39]], "structure_Å": "C1 0.00 0.00 0.72; C2 -1.17 -0.13 1.50; H3 -1.17 -0.84 2.35; C4 -2.38 0.60 1.25; C5 -3.67 0.44 1.90; H6 -4.10 1.35 2.34; H7 -3.80 -0.45 2.54; Si(s) 0.07 1.40 -0.70; Hf(s) -1.50 -0.89 -0.83; Hf(s) 1.76 -0.65 -0.32; Hf(s) -4.46 0.48 -0.26; Si(s) -2.21 2.05 0.04"}, "run_times": ["a search for a fragment's poses with the learned potential PET-MAD (55 atoms): 279 s on 16 vCPUs (Intel Xeon).", "relaxations with a learned potential, and not DFT (55 atoms): 21 s on one shared H100.", "rev-vdW-DF2 relaxation of a slab, 3 runs (48 to 55 atoms): 69 to 76 s each on 16 vCPUs (AMD EPYC, Intel Xeon).", "rev-vdW-DF2 single point on a slab, with a search for lower electronic states, 3 runs (48 to 55 atoms): 25 to 296 s each on 16 vCPUs (Intel Xeon).", "r²SCAN+rVV10 single point on a slab, with a search for lower electronic states, 2 runs (48 to 55 atoms): 90 to 125 s each on 16 vCPUs (AMD EPYC).", "optB88-vdW single point on a slab, with a search for lower electronic states, 2 runs (48 to 55 atoms): 50 to 57 s each on 16 vCPUs (AMD EPYC, Intel Xeon).", "RPBE single point on a slab, with a search for lower electronic states, 2 runs (48 to 55 atoms): 24 to 52 s each on 16 vCPUs (AMD EPYC).", "rev-vdW-DF2 force constants of an adsorbate by finite differences in the DFT code, 2 runs (55 atoms): 245 to 317 s each on 16 vCPUs (AMD EPYC, Intel Xeon)."]}